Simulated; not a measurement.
{"title": "On ScF₃(100) at its sixfold site, one Sc atom takes 2 Br in exchange for the surface's halide", "sort": "ligand exchange", "process": "A model of a step in thermal atomic layer etching. Materials and reagents are varied systematically, so this pair needn't be a known or workable etch.", "surface": "ScF₃(100) at its sixfold site. The reacting atom is one of the top Sc atoms, chosen for its bonds to F. It starts with 6 F as neighbours, of which 1 F is terminal.", "notation": "Each energy is that of its equation's right side less the left, so it's negative where energy is released. What isn't in square brackets is a gas.", "series": [{"series": "On fluorides and fluorinated surfaces, a metal atom takes 2 Br in exchange for the surface's halide", "what_changes": "the surface", "here": "ScF₃(100) at its sixfold site"}, {"series": "On ScF₃(100) at its sixfold site, one Sc atom takes 2 of an anionic ligand in exchange for the surface's halide", "what_changes": "the ligand", "here": "Br"}, {"series": "On ScF₃(100) at its sixfold site, one Sc atom takes one Br after another", "what_changes": "their number", "here": 2}], "method": {"slab": "The slab was cut from the crystal, at r²SCAN+rVV10's lattice, as a stoichiometric and nonpolar one whose ending the learned potential PET-MAD chose. Both its sides were relaxed in r²SCAN+rVV10 before its lowest atoms were held. For this record DFT relaxed all but the 35 held atoms of the slab's 120 (Sc₃₀F₉₀), in a periodic cell of 12.72 by 12.72 Å at 90° (1.62 nm²) that is 32.5 Å high.", "dft": "Plane-wave PAW DFT in our DFT code, with a cutoff of 570 eV (around which the plane waves fade out), the Γ point alone, Gaussian smearing of 0.02 eV and a dipole correction. Each gas is one molecule in a box, at the same cutoff. Structures were converged on r²SCAN+rVV10's own forces, to 0.03 eV/Å unless a doubt says otherwise, by our optimiser, in which a learned potential only chooses the next point. Each energy is then a single point with a search for lower electronic states, magnetic ones included. The values in HSE06-D3(BJ), rev-vdW-DF2, RPBE and ωB97M-V are such single points on r²SCAN+rVV10's structures, and not those methods' own minima or saddles. RPBE has no dispersion term, so can put a state that dispersion binds, as it does a large adsorbed molecule, far too high.", "search": "Each changed surface was searched with the potential PET-MAD-S 1.6, learned from r²SCAN without spin, with D3(BJ) added, in 144 to 672 relaxations from random starts, short hot dynamics, ligands placed anew and hops of anions. Only forms in which every ligand is whole and bonded to the reacting atom, and no other metal atom has moved by over 1.6 Å, were counted. Those counts include a deeper search, from new starts and with more moves of anions, for the surface with 2 Br on its Sc atom and 2 F fewer and the surface without its Sc atom and 3 F. The vacancy was also searched without the limit on moves, which gained 0.1 eV at most. Molecules' shapes and spins were searched with the learned potential OrbMol-v2. DFT relaxed the lowest one or few of each, and its own lowest is given. A lower form may exist.", "crystal": "The bulk crystal is ScF₃ in the space group Pm-3m, relaxed in r²SCAN+rVV10, with a 5×5×5 mesh of k-points."}, "known_errors": ["This sort missed our check against the temperatures at which chlorosilanes and TiCl₄ begin to etch fluoride powders, which tests only an order. Over 17 cases, the energy of an atom's whole removal from one flat face in r²SCAN+rVV10 put 28 of 38 like pairs (74%) in the measured order, where the mark was 75% and chance gives 50%. Those cases rest on seven slabs, and no other ligand or sort of surface was tested.", "A search with twice the effort and another seed led DFT to a form of one of the changed surfaces over 0.1 eV lower in 11 of 46 repeated cases (by up to 1.33 eV). Those repeats were made without any deeper search. On halides, slabs with 1.5 to 2.1 times the atoms changed 12 cases' energies by 0.076 eV on average (2.1% of their mean size), and by at most 0.22. VASP, on the same structures and where it found the same total moments, changed 26 cases' energies by 0.035 eV on average (1.3% of their mean size), and by at most 0.18. A finer k-mesh changed 24 cases' energies by 0.007 eV on average (0.2% of their mean size), and by at most 0.08.", "With two or more ligands on the atom, one search alone can miss a far lower form. ", "Molecules and crystals passed our check of the changes between like cases, against measured or tabulated enthalpies, which include the vibrations that these energies lack. r²SCAN+rVV10's mean errors, with their shares of the enthalpies' mean size, were 0.17 eV (5%) for 19 sublimations of halides, 0.10 eV (9%) for 13 gaseous dimers and adducts, 0.31 eV (33%) for 9 gas reactions that each exchange two to four F for Cl (half of it from InF₃ alone) and 0.33 eV (35%) for 4 reactions that form gaseous acetylacetonates. In the first two groups its values mostly lie above the enthalpies. On r²SCAN+rVV10's structures the four shares were 4, 8, 50 and 52% in HSE06-D3(BJ); 11, 10, 39 and 46% in rev-vdW-DF2; 43, 42, 41 and 53% in RPBE; 4, 5, 35 and 24% in ωB97M-V.", "Energies are electronic ones, extrapolated to no smearing, with no zero-point, thermal or entropy terms and no spin–orbit coupling. They hold for this slab and coverage, and the slab's size wasn't varied for this case.", "These are differences between minima. No barrier was calculated, nor any decomposition of the ligands, and each gas is the one written molecule, though some would condense or form larger ones."], "doubts": ["Some of these results are doubtful; see the notes after them."], "values": [{"quantity": "energy to take up the last ligand from its acid", "definition": "[the surface with 1 Br on its Sc atom and 1 F fewer] + HBr → [the surface with 2 Br on its Sc atom and 2 F fewer] + HF", "eV": {"r²SCAN+rVV10": -0.02, "HSE06-D3(BJ)": -0.01, "rev-vdW-DF2": 0.19, "RPBE": 0.65, "ωB97M-V": -0.01}, "agreement": "The 4 methods with dispersion lie on both sides of zero, and span 0.21 eV."}, {"quantity": "energy for the atom to leave with its ligands", "definition": "[the surface with 2 Br on its Sc atom and 2 F fewer] → [the surface without its Sc atom and 3 F] + ScFBr₂", "eV": {"r²SCAN+rVV10": 4.79, "HSE06-D3(BJ)": 5.2, "rev-vdW-DF2": 4.37, "RPBE": 3.52, "ωB97M-V": 4.89}, "agreement": "The 4 methods with dispersion agree on the sign, and span 0.83 eV, or 17% of r²SCAN+rVV10's value. RPBE, without dispersion, has the same sign as r²SCAN+rVV10."}, {"quantity": "energy for the atom to leave as its plain halide", "definition": "[the starting surface] → [the surface without its Sc atom and 3 F] + ScF₃", "eV": {"r²SCAN+rVV10": 4.58, "HSE06-D3(BJ)": 5.08, "rev-vdW-DF2": 4.35, "RPBE": 4.2, "ωB97M-V": 4.59}, "agreement": "The 4 methods with dispersion agree on the sign, and span 0.73 eV, or 16% of r²SCAN+rVV10's value. RPBE, without dispersion, has the same sign as r²SCAN+rVV10."}, {"quantity": "energy of the whole removal from this site", "definition": "[the starting surface] + 2 HBr → [the surface without its Sc atom and 3 F] + ScFBr₂ + 2 HF", "eV": {"r²SCAN+rVV10": 4.73, "HSE06-D3(BJ)": 5.11, "rev-vdW-DF2": 4.64, "RPBE": 4.46, "ωB97M-V": 4.78}, "agreement": "The 4 methods with dispersion agree on the sign, and span 0.47 eV, or 10% of r²SCAN+rVV10's value. RPBE, without dispersion, has the same sign as r²SCAN+rVV10."}, {"quantity": "energy of the whole removal from the bulk crystal", "definition": "[one Sc atom's share of the bulk crystal] + 2 HBr → ScFBr₂ + 2 HF", "eV": {"r²SCAN+rVV10": 3.92, "HSE06-D3(BJ)": 3.74, "rev-vdW-DF2": 3.56, "RPBE": 2.74, "ωB97M-V": 3.98}, "agreement": "The 4 methods with dispersion agree on the sign, and span 0.42 eV, or 11% of r²SCAN+rVV10's value. RPBE, without dispersion, has the same sign as r²SCAN+rVV10."}, {"quantity": "energy to take up the last ligand from another reagent", "definition": "[the surface with 1 Br on its Sc atom and 1 F fewer] + SiBr₄ → [the surface with 2 Br on its Sc atom and 2 F fewer] + SiFBr₃", "eV": {"r²SCAN+rVV10": -0.57, "HSE06-D3(BJ)": -0.41, "rev-vdW-DF2": -0.29, "RPBE": 0.19, "ωB97M-V": -0.55}, "agreement": "The 4 methods with dispersion agree on the sign, and span 0.28 eV, or 49% of r²SCAN+rVV10's value. RPBE, without dispersion, has the opposite sign to r²SCAN+rVV10."}, {"quantity": "energy of the whole removal from this site by that reagent", "definition": "[the starting surface] + 2 SiBr₄ → [the surface without its Sc atom and 3 F] + ScFBr₂ + 2 SiFBr₃", "eV": {"r²SCAN+rVV10": 3.64, "HSE06-D3(BJ)": 4.31, "rev-vdW-DF2": 3.68, "RPBE": 3.54, "ωB97M-V": 3.71}, "agreement": "The 4 methods with dispersion agree on the sign, and span 0.67 eV, or 18% of r²SCAN+rVV10's value. RPBE, without dispersion, has the same sign as r²SCAN+rVV10."}], "states": {"about": "All of these are r²SCAN+rVV10's, unless a key names another method. An atom's number is its place in the cell, and a bonded neighbour is any atom within about 1.3 times the sum of the covalent radii. A slab's gap and edges are those of the whole thin slab at its k-points, surface states and underside included, so they aren't the material's own. Where a molecule has no bound empty level, its LUMO is a state of its box. The dipole is the whole cell's, and is positive where its positive end is on top. Numbers differ from state to state. Positions are those of the reacting atom, its ligands and their bonded neighbours, or of the atoms around a vacancy, with the vacuum along +z.", "each": [{"state": "the starting surface", "formula": "Sc₃₀F₉₀", "bonded_neighbours_Å": {"Sc30": "F115 1.83, F93 2.07, F106 2.07, F110 2.07, F92 2.07, F90 2.15"}, "bonds_that_tie_it_to_the_surface_Å": {"Sc30": [2.07, 2.07, 2.07, 2.07, 2.15]}, "bader_charges_e": {"Sc30": 2.25}, "gap_eV": {"r²SCAN+rVV10": 5.96, "HSE06-D3(BJ)": 7.66}, "band_edges_from_the_vacuum_eV": {"r²SCAN+rVV10": {"highest_filled": -10.08, "lowest_empty": -4.12}, "HSE06-D3(BJ)": {"highest_filled": -11.18, "lowest_empty": -3.52}}, "dipole_e_Å": 0.01, "positions_Å": "Sc30 0.02 -0.01 16.37; F90 0.09 -0.13 14.22; F92 -1.93 0.63 16.08; F93 -0.62 -1.97 16.28; F106 1.97 -0.67 16.30; F110 0.68 1.93 16.11; F115 -0.08 0.12 18.19"}, {"state": "the surface with 1 Br on its Sc atom and 1 F fewer", "formula": "Sc₃₀BrF₈₉", "other_starts_relaxed_by_dft_lie_higher_by_eV": [0.06, 0.16, 0.22], "bonded_neighbours_Å": {"Sc30": "F109 2.02, F90 2.03, F105 2.03, F92 2.03, F114 2.10, Br120 2.67"}, "bonds_that_tie_it_to_the_surface_Å": {"Sc30": [2.02, 2.03, 2.03, 2.03, 2.1]}, "ligands'_bonds_to_metal_atoms_Å": ["Br: Br120–Sc29 2.82, Br120–Sc30 2.67"], "rise_from_its_starting_place_Å": -0.29, "bader_charges_e": {"Sc30": 2.23, "Br120": -0.67}, "gap_eV": {"r²SCAN+rVV10": 4.33, "HSE06-D3(BJ)": 5.55}, "dipole_e_Å": 0.18}, {"state": "the surface with 2 Br on its Sc atom and 2 F fewer", "formula": "Sc₃₀Br₂F₈₈", "other_starts_relaxed_by_dft_lie_higher_by_eV": [0.09, 0.29, 0.36], "bonded_neighbours_Å": {"Sc30": "F109 2.01, F90 2.02, F105 2.03, F92 2.04, Br119 2.68, Br120 2.68"}, "bonds_that_tie_it_to_the_surface_Å": {"Sc30": [2.01, 2.02, 2.03, 2.04]}, "ligands'_bonds_to_metal_atoms_Å": ["Br: Br119–Sc29 2.77, Br119–Sc30 2.68", "Br: Br120–Sc21 2.79, Br120–Sc30 2.68"], "rise_from_its_starting_place_Å": -0.27, "bader_charges_e": {"Sc30": 2.18, "Br119": -0.67, "Br120": -0.69, "sum over the ligands": -1.36}, "gap_eV": {"r²SCAN+rVV10": 4.36, "HSE06-D3(BJ)": 5.55}, "band_edges_from_the_vacuum_eV": {"r²SCAN+rVV10": {"highest_filled": -8.08, "lowest_empty": -3.72}, "HSE06-D3(BJ)": {"highest_filled": -8.66, "lowest_empty": -3.11}}, "dipole_e_Å": 0.39, "positions_Å": "Sc21 -1.50 -4.41 15.83; Sc29 1.23 3.69 15.91; Sc30 0.10 0.26 16.10; F90 -0.07 -0.41 14.21; F92 -1.87 0.83 16.10; F105 1.97 -0.51 16.17; F109 0.61 1.91 15.08; Br119 0.66 2.02 18.04; Br120 -0.70 -2.08 17.15"}, {"state": "HBr", "formula": "HBr", "bonded_neighbours_Å": {"H1": "Br2 1.42"}, "bader_charges_e": {"H1": 0.13, "Br2": -0.13}}, {"state": "HF", "formula": "HF", "bonded_neighbours_Å": {"H1": "F2 0.92"}, "bader_charges_e": {"H1": 0.72, "F2": -0.72}}, {"state": "the surface without its Sc atom and 3 F", "formula": "Sc₂₉F₈₇", "other_starts_relaxed_by_dft_lie_higher_by_eV": [0.13, 0.51, 0.78], "bonded_neighbours_Å": {"F88": "Sc20 1.85", "F90": "Sc23 2.02, Sc24 2.17", "F111": "Sc27 1.95, Sc17 2.05", "Sc27": "F111 1.95, F102 2.03, F103 2.04, F97 2.08, F108 2.09, F96 2.12", "Sc21": "F63 1.96, F104 2.03, F92 2.07, F105 2.10, F107 2.10, F91 2.10", "Sc28": "F110 1.83, F106 2.11, F83 2.11, F103 2.11, F99 2.13, F104 2.16", "Sc24": "F72 1.96, F108 2.04, F98 2.06, F91 2.09, F97 2.09, F90 2.17", "Sc17": "F51 1.96, F81 2.00, F82 2.02, F80 2.03, F73 2.05, F111 2.05"}, "gap_eV": {"r²SCAN+rVV10": 5.52, "HSE06-D3(BJ)": 7.12}, "dipole_e_Å": 1.14, "positions_Å": "Sc17 3.83 -1.26 11.92; Sc21 11.31 -4.97 15.66; Sc24 7.96 -2.74 15.91; Sc27 4.99 -1.30 15.62; Sc28 2.59 -4.58 16.35; F88 0.06 -0.02 14.17; F90 8.70 -0.74 16.27; F111 3.99 -1.08 13.96"}, {"state": "ScFBr₂", "formula": "ScBr₂F", "bonded_neighbours_Å": {"Sc1": "F2 1.81, Br3 2.44, Br4 2.44"}, "bader_charges_e": {"Sc1": 1.99, "F2": -0.68, "Br3": -0.66, "Br4": -0.66}, "homo_lumo_gap_eV": {"r²SCAN+rVV10": 3.89, "HSE06-D3(BJ)": 4.76}, "positions_Å": "Sc1 8.25 8.23 8.36; F2 8.64 9.39 9.70; Br3 6.46 6.61 8.70; Br4 9.54 8.35 6.30"}, {"state": "ScF₃", "formula": "ScF₃", "bonded_neighbours_Å": {"Sc1": "F3 1.84, F4 1.84, F2 1.84"}, "bader_charges_e": {"Sc1": 2.16, "F4": -0.72}}, {"state": "SiBr₄", "formula": "SiBr₄", "bonded_neighbours_Å": {"Si1": "Br4 2.19, Br3 2.19, Br5 2.19, Br2 2.19"}, "bader_charges_e": {"Si1": 2.72, "Br5": -0.68}}, {"state": "SiFBr₃", "formula": "SiBr₃F", "bonded_neighbours_Å": {"Si1": "F2 1.58, Br3 2.18, Br4 2.18, Br5 2.18"}, "bader_charges_e": {"Si1": 2.94, "F2": -0.86, "Br5": -0.69}}]}, "notes_on_the_results": {"doubts": ["In the surface without its Sc atom and 3 F, 3 atoms that lay over 6 Å from the site have moved by over 0.9 Å, so its energy includes a wider rearrangement, and may depend on the cell.", "Against the bulk crystal the vacancy costs 0.81 eV in r²SCAN+rVV10 but 1.38 in HSE06-D3(BJ), so its form may be peculiar to the former."]}, "run_times": ["r²SCAN+rVV10 relaxation in our DFT code, with the learned potential PET-MAD choosing the steps, 19 runs (116 to 120 atoms): 50 to 277 s each on 16 vCPUs (AMD EPYC, Intel Xeon).", "r²SCAN+rVV10 single point in our DFT code, with a search for lower electronic states, 19 runs (116 to 120 atoms): 88 to 292 s each on 16 vCPUs (AMD EPYC, Intel Xeon, Intel Xeon 6975P-C, Intel Xeon Platinum 8488C).", "search for low forms with the learned potential PET-MAD and D3(BJ), 7 runs (116 to 120 atoms): 1,078 to 8,216 s each on 16 vCPUs (AMD EPYC, Intel Xeon).", "search for low forms with the learned potential PET-MAD and D3(BJ) (120 atoms): 2,358 s on 32 vCPUs (AMD EPYC).", "rev-vdW-DF2 single point in our DFT code, with a search for lower electronic states, 5 runs (116 to 120 atoms): 53 to 144 s each on 16 vCPUs (AMD EPYC, Intel Xeon, Intel Xeon 6975P-C).", "RPBE single point in our DFT code, with a search for lower electronic states, 5 runs (116 to 120 atoms): 38 to 118 s each on 16 vCPUs (AMD EPYC, Intel Xeon, Intel Xeon 6975P-C).", "HSE06-D3(BJ) single point in our DFT code, with a search for lower electronic states, 3 runs (120 atoms): 19 to 24 s each on one H100.", "ωB97M-V single point in our DFT code, with a search for lower electronic states, 2 runs (116 to 120 atoms): 48 to 54 s each on one H200.", "ωB97M-V single point in our DFT code, with a search for lower electronic states, 2 runs (120 atoms): 58 to 62 s each on one H100.", "search for a molecule's low forms with the learned potential OrbMol-v2, 6 runs (2 to 5 atoms): 9 to 16 s each on 8 vCPUs (AMD EPYC, Intel Xeon).", "r²SCAN+rVV10 relaxation of a molecule in our DFT code, with the learned potential OrbMol-v2 choosing the steps, 6 runs (2 to 5 atoms): 12 to 30 s each on 16 vCPUs (AMD EPYC, Intel Xeon).", "r²SCAN+rVV10 single point of a molecule in our DFT code, with a search for lower electronic states, 6 runs (2 to 5 atoms): 32 to 107 s each on 8 vCPUs (AMD EPYC, Intel Xeon).", "rev-vdW-DF2 single point of a molecule in our DFT code, with a search for lower electronic states, 6 runs (2 to 5 atoms): 18 to 41 s each on 8 vCPUs (AMD EPYC, Intel Xeon).", "RPBE single point of a molecule in our DFT code, with a search for lower electronic states, 6 runs (2 to 5 atoms): 9 to 20 s each on 8 vCPUs (AMD EPYC, Intel Xeon).", "HSE06-D3(BJ) single point of a molecule in our DFT code, with a search for lower electronic states, 3 runs (2 to 4 atoms): 19 to 24 s each on 8 vCPUs (AMD EPYC).", "ωB97M-V single point of a molecule in our DFT code, with a search for lower electronic states, 3 runs (2 to 4 atoms): 59 to 66 s each on 8 vCPUs (AMD EPYC).", "HSE06-D3(BJ) single point in our DFT code, with a search for lower electronic states (116 atoms): 19 s on one H200.", "HSE06-D3(BJ) single point of a molecule in our DFT code, with a search for lower electronic states (4 atoms): 57 s on 16 vCPUs (AMD EPYC).", "ωB97M-V single point of a molecule in our DFT code, with a search for lower electronic states (4 atoms): 140 s on 16 vCPUs (Intel Xeon).", "HSE06-D3(BJ) single point in our DFT code, with a search for lower electronic states (116 atoms): 559 s on 16 vCPUs (Intel Xeon).", "ωB97M-V single point in our DFT code, with a search for lower electronic states (116 atoms): 2,511 s on 16 vCPUs (Intel Xeon).", "HSE06-D3(BJ) single point of a molecule in our DFT code, with a search for lower electronic states, 2 runs (5 atoms): 11 s each on one H200.", "ωB97M-V single point of a molecule in our DFT code, with a search for lower electronic states (5 atoms): 17 s on one H100.", "ωB97M-V single point of a molecule in our DFT code, with a search for lower electronic states (5 atoms): 17 s on one H200.", "r²SCAN+rVV10 single point of the bulk crystal in our DFT code, with a search for lower electronic states (4 atoms): 5 s on 16 vCPUs (AMD EPYC).", "rev-vdW-DF2 single point of the bulk crystal in our DFT code, with a search for lower electronic states (4 atoms): 4 s on 16 vCPUs (AMD EPYC).", "RPBE single point of the bulk crystal in our DFT code, with a search for lower electronic states (4 atoms): 5 s on 16 vCPUs (AMD EPYC).", "HSE06-D3(BJ) single point of the bulk crystal in our DFT code, with a search for lower electronic states (4 atoms): 13 s on one H200.", "ωB97M-V single point of the bulk crystal in our DFT code, with a search for lower electronic states (4 atoms): 16 s on one H200."]}